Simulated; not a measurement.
{"formula": "LaCu9Zn2", "space_group": "I4_1/amd", "property": "Bader charges", "method": {"name": "r²SCAN, with Bader's analysis of the density", "program": "our DFT code", "known_error": "In our tests on over 100 crystals, our DFT code's and VASP's mean charges of an element differed by 0.01 e in the median, and by about 0.3 e at most, in perchlorates, where our DFT code's match a calculation with all the electrons."}, "notes": ["Sites are numbered by element in the order of the structure's list, and are given only where an element's atoms differ by 0.05 e or more.", "A Bader charge is not an oxidation state: in a salt it's usually smaller, and in an alloy it also counts how the atoms share the space.", "Our own script averages the atoms' charges, and gives any maximum of the density on a bond between two like atoms of a non-metal or metalloid to those atoms.", "Electrons between the atoms, as in an electride, count as an atom's unless the density has a maximum there."], "caution": "The crystal's structure or ground state is in some doubt; see the notes after the results.", "values": {"mean_charges_e": {"La": 1.57, "Cu": -0.19, "Zn": 0.07}, "charges_of_unlike_sites_e": {"Cu1": -0.11, "Cu2": -0.2}, "mean_basin_volumes_Å3": {"La": 20.7, "Cu": 13.5, "Zn": 12.7}}, "structure": {"origin_choice": 2, "cell": {"a": 10.072, "c": 6.615}, "sites": [["La", "4a", 0, 0.75, 0.125], ["Cu", "4b", 0, 0.25, 0.375], ["Cu", "32i", 0.1239, 0.0411, 0.1852], ["Zn", "8d", 0, 0, 0.5]], "relaxed_in": "r²SCAN", "starting_structure": "a calculated one from the Alexandria database"}, "ground_state": {"method": "r²SCAN", "program": "our DFT code", "energy_above_hull_meV_per_atom": 23, "magnetic_order": "none"}, "notes_on_the_results": {"notes": ["The remaining notes are on the crystal's structure and ground state.", "Learned potentials relaxed some other structures of this formula and put them higher, and DFT didn't calculate them, so one may still be lower."]}, "run_times": {"this_property": ["Our DFT code, r²SCAN single point with Bader charges (24 atoms, 256 k-points): 43 s on 16 vCPUs (Intel Xeon)."]}}